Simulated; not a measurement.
{"formula": "YScTe2", "space_group": "R3m", "property": "band gap", "method": {"name": "HSE06, without phonons or spin–orbit coupling", "program": "dft", "known_error": "In our tests HSE06 left no gap in two magnets that are measured to have one of about 1 eV or more."}, "notes": ["The calculation keeps the crystal's symmetry, so it could miss a gap that needs orbitals or charges to order, or atoms to pair."], "caution": "The crystal's structure or ground state is in some doubt; see the notes after the results.", "structure": {"cell": {"a": 4.118, "c": 22.107}, "sites": [["Y", "3a", 0, 0, 0], ["Sc", "3a", 0, 0, 0.1732], ["Te", "3a", 0, 0, 0.5798], ["Te", "3a", 0, 0, 0.7585]], "relaxed_in": "r²SCAN+rVV10", "starting_structure": "a calculated one from the Alexandria database"}, "values": {"band_gap_eV": 0.0}, "ground_state": {"method": "r²SCAN+rVV10", "program": "dft", "energy_above_hull_meV_per_atom": 26, "band_gap_eV": 0.0, "band_gap_with_spin_orbit_eV": 0.0, "magnetic_order": "antiferromagnetic", "kind_of_order_is_decided_in_this_method": false}, "notes_on_the_results": {"notes": ["The remaining notes are on the crystal's structure and ground state.", "Another structure of this formula, one from OQMD in space group P-3m1, lies 12 meV per atom below the crystal.", "The magnetic order is undecided, since the lowest states are too close to rank with confidence. Only some starts reach its moments, and DFT often gives such a metal moments that the real one lacks, so this one's may not be real."]}, "run_times": {"this_property": ["HSE06 single point with band energies (8 atoms, 100 k-points, bands at 7 k-points, spin-polarised): 1.8 min on 16 vCPUs (AMD EPYC)."]}}